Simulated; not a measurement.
{"formula": "MnNi5As", "space_group": "P4/mmm", "property": "optical response and colour of a metal", "method": {"name": "r²SCAN", "program": "dft", "known_error": "In our tests on 21 metals, its reflectance near 633 nm missed the measured one by 4 percentage points in the median, but by 19 to 28 in copper, TiN and AuAl₂, and in an earlier test by 38 in VN."}, "notes": ["The spectrum is that of independent particles, without local fields or spin–orbit coupling. The free electrons' damping isn't calculated, but taken as 0.1 eV. The transitions between bands are smeared by 0.1 eV, and their lifetimes, which would smooth peaks and dips, are left out.", "A reflectance is a flat surface's at normal incidence, and the colour is that of its mirror reflection in daylight. They and ε are means over polarisations. The film is free-standing and has that mean ε, and the sunlight is AM1.5G. The sphere is far smaller than the wavelength, and a value for a range is a mean over photon energy.", "These are the figures of the magnetic order that is given, and can change much with that order. The plasma energy and colour can be far off if the moments are false.", "The lowest plasmon is taken as the first energy at which ε₁ rises through zero with an ε₂ under 2, or under 5 if that zero is sharp. The strongest peak of energy loss can lie far higher. Over 8 eV ε₁ often grazes zero, so the plasmon can be many eV wide, and another zero could have counted. Its energy hasn't been tested against measurement.", "The remaining notes are on the crystal's structure and ground state.", "r²SCAN can give a metal moments that are too large, or that the real one lacks, and can choose the wrong order."], "values": {"unscreened_plasma_energy_of_free_electrons_eV": 4.32, "least_unscreened_plasma_energy_over_polarisations_eV": 4.05, "polarisation_of_plasmon_and_onset": "along c", "lowest_plasmon_eV": 13.2, "interband_onset_eV": null, "reflectance_percent": {"450 nm": 59, "550 nm": 60, "633 nm": 62, "650 nm": 62}, "permittivity_at_633_nm": {"ε1": -5.7, "ε2": 26}, "interband_ε2": {"0.5 eV": 50, "0.75 eV": 37, "1 eV": 41, "1.25 eV": 37, "1.5 eV": 37, "2 eV": 25, "3 eV": 12, "5 eV": 6.9}, "plasmonic_quality_−ε1/ε2_at_633_nm": 0.22, "colour_CIELAB": {"L*": 82, "a*": 2, "b*": 2, "C*": 3}, "sunlight_absorbed_by_an_opaque_piece_percent": 37, "daylight_through_a_10_nm_film_percent": 20, "width_of_hyperbolic_range_eV": 0.0, "absorption_of_a_small_sphere_in_water_um2_per_um3": {"400 to 700 nm": 15, "700 to 1350 nm": 3.9}, "mean_interband_ε2_from_800_to_2500_nm": 39}, "structure": {"cell": {"a": 3.602, "c": 6.491}, "sites": [["Mn", "1a", 0, 0, 0], ["Ni", "1c", 0.5, 0.5, 0], ["Ni", "4i", 0, 0.5, 0.2728], ["As", "1d", 0.5, 0.5, 0.5]], "relaxed_in": "r²SCAN", "starting_structure": "a calculated one from the Alexandria database"}, "ground_state": {"method": "r²SCAN", "program": "dft", "energy_above_hull_meV_per_atom": 45, "magnetic_order": "ferromagnetic"}, "notes_on_the_results": {"notes": ["The free electrons' plasma energy is 4.32 eV (4.1 across c and 4.8 along c). The plasmon is given for light polarised along c, where the crystal conducts best. That polarisation's ε₁ first rises through zero at 0.79 eV, but with an ε₂ of 38 that is too damped to count as a plasmon. The lowest zero that is sharp, or has little loss, is the plasmon at 13.20 eV.", "For light polarised along c, the ε₂ of the transitions between bands is already over 1 at 0.3 eV, the lowest energy that is looked at, so no onset is given. A clear window, in which it stays under 1 just above the plasmon, is looked for only where the plasmon lies under 5 eV.", "The absorption of a small sphere of it in water has no strong, clear peak between 0.5 and 5 eV, but rises to 72 μm² per μm³ by 5 eV. The sphere's plasmon needs ε₁ near −3.5 and a small ε₂.", "From 1.10 eV to 1.49 eV, ε₁ is negative for one polarisation and positive for another, and that is the widest of several such stretches. But to count as hyperbolic it has to be larger in size than ε₂ in both, and no such range is 0.05 eV wide. Within that stretch it comes nearest at 1.32 eV, where ε is 6.7 + 36i across c and −8.4 + 38i along c."]}, "run_times": {"this_property": ["r²SCAN single point with independent-particle optics (7 atoms, 1,024 k-points, 122 bands, k·p interpolation between the k-points, spin-polarised): 4.6 min on 4 vCPUs (AMD EPYC)."]}}